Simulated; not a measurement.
{"formula": "CeNiC2", "space_group": "Amm2", "property": "the elastic constants, and the bulk, shear and Young's moduli", "method": {"name": "small strains, starting from the crystal as relaxed in r²SCAN+rVV10", "program": "our DFT code", "run_in": "r²SCAN+rVV10", "as_run": ["Our DFT code strained the relaxed crystal, in r²SCAN+rVV10."], "by_quantity": ["bulk modulus: r²SCAN+rVV10, Hill's mean"], "in_general": "The cell is strained slightly along each independent direction, its atoms are relaxed, and the elastic constants are read from the stresses, in the ground state's own method and magnetic order. The moduli are Hill's means for a dense polycrystal at 0 K. They say how a perfect crystal gives at first, and nothing of when it yields or breaks. Our DFT code, VASP or ABINIT gives the forces and stresses, and our own scripts fit the constants to them. Outside our DFT code they also relax the atoms, and they correct VASP's stress for its cutoff."}, "notes": ["Our DFT code strained the relaxed crystal, in r²SCAN+rVV10."], "structure": {"cell": {"a": 3.846, "b": 4.496, "c": 6.029}, "sites": [["Ce", "2a", 0, 0, 0], ["Ni", "2b", 0.5, 0, 0.3947], ["C", "4e", 0.5, 0.1531, 0.7037]], "relaxed_in": "r²SCAN+rVV10", "starting_structure": "a calculated one from the Materials Project"}, "values": {"bulk_modulus_in_GPa": 146, "shear_modulus_in_GPa": 88, "Young's_modulus_in_GPa": 219}, "notes_on_the_results": {"notes": ["Elastic constants in GPa (atoms relaxed under strains of about 2%, x along a and y in the plane of a and b): C₁₁ = 199, C₁₂ = 70.1, C₁₃ = 82.6, C₂₂ = 333, C₂₃ = 130, C₃₃ = 259, C₄₄ = 120, C₅₅ = 84.0, C₆₆ = 77.2.", "A polycrystal, by Hill's mean: bulk modulus 146 GPa, shear modulus 87.9 GPa, Young's modulus 219 GPa, Poisson's ratio 0.25."]}, "run_times": {"this_calculation": ["Our DFT code, r²SCAN+rVV10 relaxation in a fixed cell for the elastic constants, 7 runs (8 atoms, 15×15×15 k-mesh, spin-polarised): from 6.5 min (4 steps) to 26 min (5 steps) on 16 vCPUs, summing to 1.8 h."]}}